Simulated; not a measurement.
{"formula": "TlMnGe2Br8", "space_group": "P-1", "property": "effective masses", "method": {"name": "r²SCAN+U+rVV10 without spin–orbit coupling or phonons, as the bare bands' conductivity masses, averaged over each edge's carriers at 300 K", "program": "The DFT code and BoltzTraP2 26.3.1"}, "notes": ["A carrier's mass is the harmonic mean over directions.", "The distance to the next band is the least at one k-point, among the states within 0.1 eV of the edge.", "A density-of-states mass is that of one band with both spins which would hold as many carriers.", "The moments are held in their order, which a real crystal may have lost at 300 K. Another order, even of nearly the same energy, can halve or double a heavy mass.", "These masses can depend strongly on the U, and with the same U two codes differed by a quarter in one of our tests. Real carriers in such a crystal may hop as small polarons, which are left out.", "Coordinates of k are in the reciprocal axes of the conventional cell.", "The remaining notes are on the crystal's structure and ground state.", "In our tests on five chlorides and bromides, the gap in r²SCAN with a U was up to 1.5 eV too narrow.", "r²SCAN+U+rVV10 can choose the wrong magnetic order, or give one to a crystal that really has none."], "caution": "Some of these results are doubtful; see the notes after them.", "structure": {"cell": {"a": 6.256, "b": 7.317, "c": 8.6, "alpha": 93.88, "beta": 93.68, "gamma": 110.6}, "sites": [["Tl", "1a", 0, 0, 0], ["Mn", "1b", 0, 0, 0.5], ["Ge", "2i", 0.3106, 0.657, 0.6743], ["Br", "2i", 0.0604, 0.7561, 0.3164], ["Br", "2i", 0.2629, 0.3091, 0.3275], ["Br", "2i", 0.3243, 0.6842, 0.9573], ["Br", "2i", 0.3472, 0.0368, 0.676]], "relaxed_in": "r²SCAN+U+rVV10 (U = 1.7 eV on Mn)", "starting_structure": "a calculated one from the Alexandria database"}, "values": {"electron_mass_mₑ": 5.5, "electron_masses_by_direction_mₑ": {"at 3° from a": 2.5, "at 15° from [011]": 10, "at 15° from [01−1]": 21}, "electron_mass_within_layers_mₑ": 4.2, "electron_density_of_states_mass_mₑ": 6.0, "effective_density_of_conduction_states_at_300_K_per_cm3": 3.7e+20, "conduction_bottom_at": "near k = (0.55, −0.28, 0.2)", "distance_to_the_next_conduction_band_of_its_spin_eV": 2.8, "distance_to_the_conduction_bottom_of_the_other_spin_eV": 2.32, "hole_mass_mₑ": 1.1, "hole_masses_by_direction_mₑ": {"at 23° from [1−11]": 0.87, "at 13° from [11−1]": 1.1, "at 25° from [011]": 1.4}, "hole_mass_within_layers_mₑ": 1.0, "hole_density_of_states_mass_mₑ": 1.0, "effective_density_of_valence_states_at_300_K_per_cm3": 2.7e+19, "valence_top_at": "near k = (−0.28, 0.19, 0.27)", "distance_to_the_next_valence_band_of_its_spin_eV": 0.24, "distance_to_the_valence_top_of_the_other_spin_eV": 0.11}, "ground_state": {"method": "r²SCAN+U+rVV10", "program": "dft", "energy_above_hull_meV_per_atom": 124, "magnetic_order": "ferromagnetic", "kind_of_order_is_decided_in_this_method": false}, "notes_on_the_results": {"notes": ["The conduction band comes within 0.02 eV of its bottom at a point near k = (−0.42, 0.57, 0.37) too.", "HSE06 puts the conduction bottom at zone-boundary point k = (0.5, 0, 0), so the electrons' masses may differ from these.", "The gap of these bands, 0.23 eV, is well under HSE06's, 0.81, but HSE06 can overstate the gaps of such compounds, so either may be the nearer.", "The real crystal may be a metal, without these band edges.", "The remaining notes are on the crystal's structure and ground state.", "The magnetic order is undecided, since the lowest states are too close to rank with confidence."], "on_the_method": {"known_error": "We have no test on magnets or on bands as narrow as its electrons', whose masses depend strongly on the functional and the U, and whose real carriers often hop as small polarons."}}, "run_times": {"this_property": ["r²SCAN+U+rVV10 single point with band energies, 6 runs (12 atoms, 144 k-points, spin-polarised): from 26 s (bands at 254 k-points) to 2.3 min (bands at 320 k-points) on 16 vCPUs, summing to 5.9 min.", "BoltzTraP2, band interpolation and Boltzmann transport (12 atoms, 5 bands, 593 irreducible k-points): 6 s on 4 vCPUs (AMD EPYC).", "Together these used 95 vCPU-minutes."]}}